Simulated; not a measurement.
{"formula": "Be2Ge2As3P", "space_group": "C2", "property": "point defect", "of": {"defect": "Sb on Ge's site"}, "method": {"name": "r²SCAN supercell at one k-point, searched from several starting structures in PBEsol, corrected for its size, and set against HSE06's band edges", "program": "VASP 6.6.1, with our DFT code for the band edges and the permittivity, and pydefect 0.10.1 for the correction", "known_error": "Twenty donors' levels were 0.15 eV from measured ones on average, but the seven deeper than 0.1 eV were 0.4 off and the worst 1.4; formation energies were 0.5 eV off for Schottky and Frenkel pairs, nearly all in halides, and a like calculation of neutral oxygen vacancies was 0.8 eV off."}, "notes": ["Charges from +1 to −1 were calculated, in a supercell of 48 atoms whose images lie 10.0 Å apart. There, at one mean-value k-point, away from Γ, VASP relaxed eight defect structures with PBEsol, and then, with r²SCAN, the best at each charge that the defect held. A relaxation stops, often at its first step in the second functional, once it is predicted to gain under 4 meV more in the first or 8 meV in the second, and that gain is counted. One that runs out of steps may have up to 50 meV left. The size correction (after Kumagai and Oba) uses a static permittivity of 11.7 to 12.0 by axis.", "Only the nearest neighbours are listed, so longer bonds may be left out."], "caution": "Some of these results are doubtful; see the notes after them.", "values": {"host_band_gap_eV": 1.33, "stable_charges": [1, 0], "transition_levels": [{"charges": "+1/0", "above_valence_band_eV": 1.14, "below_conduction_band_eV": 0.19}], "formation_energy_with_fermi_level_at_valence_band_top_eV": {"+1": 0.42, "0": 1.56}, "formation_energy_with_fermi_level_in_mid_gap_eV": 1.08, "growth_for_these_energies": {"favours_the_defect": "most", "chemical_potentials_from_elements_at_0_K_eV": {"Sb": 0.0, "Ge": -0.16}, "in_equilibrium_with": ["elemental Sb", "solid BeGeAs₂ from the Materials Project", "solid BeP₂ from the Materials Project"]}, "unpaired_electrons": {"+1": 0, "0": 1}, "capture_of_a_carrier": {"charge_before": 0, "captures": "hole", "zero_phonon_line_eV": 1.14, "relaxation_energy_eV": 0.17, "mean_phonon_energy_meV": 31, "huang_rhys_factor": 5.5, "classical_barrier_to_nonradiative_capture_eV": 1.39, "emission_peak_if_radiative_eV": 0.97, "emission_width_at_300_K_eV": 0.23}}, "structure": {"cell": {"a": 11.984, "b": 5.35, "c": 5.342, "beta": 116.46}, "sites": [["Be", "4c", 0.1216, 0, 0.8631], ["Ge", "4c", 0.1235, 0.4864, 0.379], ["As", "2a", 0, 0.7696, 0], ["As", "4c", 0.2501, 0.2428, 0.2199], ["P", "2b", 0, 0.2189, 0.5]], "relaxed_in": "r²SCAN", "starting_structure": "a calculated one from the Open Quantum Materials Database"}, "ground_state": {"method": "r²SCAN", "program": "our DFT code", "energy_above_hull_meV_per_atom": 3, "magnetic_order": "none"}, "notes_on_the_results": {"notes": ["Aligned by the mean electrostatic potential, HSE06's valence-band top lies 0.21 eV below r²SCAN's, and its conduction-band bottom 0.18 eV above r²SCAN's, whose gap is 0.94 eV with the supercell's settings. Unless it is said below, a deep level stays put while those edges move, so its depth changes by that edge's shift.", "No negative state was found to be stable in the gap (though the crossing (0/−1) lies only 0.48 eV inside the conduction band).", "At a charge of +1, it has 1 P at 2.50 Å and 3 As at 2.58 Å, where Ge had 1 P at 2.35 Å and 3 As at 2.43 Å. At a charge of 0, with one unpaired electron and 73% of the atoms' spin on one P, three As and one Sb, it has 1 P at 2.59 Å and 3 As at 2.64 to 2.67 Å, where Ge had 1 P at 2.35 Å and 3 As at 2.43 Å.", "These energies put the crystal 3 meV per atom above its competing phases of other formulas, which is within the functional's error, so it is taken as level with them, which narrows the chemical potentials' range or fixes them.", "At a charge of 0 the defect can capture a hole from the valence-band top, which frees 1.14 eV. The atoms then move, by 1.7 amu^½ Å in mass-weighted distance, and give 0.17 eV to phonons, so the emission peaks at 0.97 eV. By the forces that set off that motion, the phonons' mean energy is 31 meV, and so the Huang–Rhys factor is 5.5. That makes the band 0.17 eV wide at half its height in the cold, and 0.23 eV at 300 K. The two states' parabolas cross 1.4 eV up, which is the classical barrier to capture without light. Any error in HSE06's gap passes into these energies. Stiff modes rule the phonons' mean energy, so the Huang–Rhys factor is a lower bound. In our tests in GaN, this method's emission peaks were 0.15 to 0.9 eV too low.", "At a charge of −1 the extra electrons spread widely from each of the search's usual starting structures that settled in PBEsol, whose conduction band lies too low. So three distorted starting structures were relaxed again at a k-point where that band lies 0.33 eV higher. The lowest structure that kept those electrons localised gave no such state back at the usual k-point, with its atoms held. A DX centre isn't ruled out.", "These numbers aren't settled, and are only for information. With the Fermi level at the valence-band top, the formation energy came out at 3.37 eV at a charge of −1.", "The remaining notes are on the crystal's structure and ground state.", "At its size, the gap in r²SCAN is typically 20 to 40% too narrow, by our tests, and can be under half the real one."]}, "run_times": {"this_property": ["Our DFT code, r²SCAN single point (8 atoms, 60 k-points): 11 s on 4 vCPUs (AMD EPYC).", "Our DFT code, HSE06 single point with band energies (8 atoms, 5×5×5 k-mesh, bands at 3 k-points): 99 s on 16 vCPUs (AMD EPYC).", "Our DFT code, r²SCAN single point with band energies (8 atoms, 135 k-points, bands at 4 k-points): 16 s on 4 vCPUs (AMD EPYC).", "Our DFT code, r²SCAN DFPT Γ-point phonons, permittivity and Born charges with their ground state (8 atoms, 128 k-points, 432-point k-mesh for the density and further k-points of its own for the field's response): 1.8 min on 16 vCPUs (AMD EPYC).", "pydefect, finite-size charge corrections, 10 runs: 2 to 3 s each on 4 vCPUs (AMD EPYC), summing to 26 s.", "Its runs, timed or not, include those on the perfect crystal, and any on an element, but not those behind its hull of competing phases."]}}